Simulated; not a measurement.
{"formula": "LaBi7Ti6O24", "space_group": "P1", "property": "effective masses", "method": {"name": "r²SCAN without spin–orbit coupling or phonons, as the bare bands' conductivity masses, averaged over each edge's carriers at 300 K", "program": "The DFT code and BoltzTraP2 26.3.1"}, "notes": ["A carrier's mass is the harmonic mean over directions.", "The distance to the next band is the least at one k-point, among the states within 0.1 eV of the edge.", "Spin–orbit coupling on its heavy atoms can change the masses markedly.", "Values are capped at 50 mₑ. A heavier mass is only rough, and the interpolation's noise can make it far too light.", "Coordinates of k are in the reciprocal axes of the conventional cell.", "The remaining notes are on the crystal's structure and ground state.", "With spin–orbit coupling a gap in r²SCAN is usually too narrow, so it needn't be nearer the real one than the gap without."], "caution": "Some of these results are doubtful; see the notes after them.", "values": {"electron_mass_mₑ": 1.4, "electron_masses_by_direction_mₑ": {"at 7° from b": 0.87, "at 7° from the normal to the bc plane": 0.95, "normal to the ab plane": "over 50"}, "electron_density_of_states_mass_mₑ": 2.4, "effective_density_of_conduction_states_at_300_K_per_cm3": 9.3e+19, "conduction_bottom_at": "Γ", "distance_to_the_next_conduction_band_eV": 0.0, "hole_mass_mₑ": 6.4, "hole_masses_by_direction_mₑ": {"at 3° from b": 2.5, "at 3° from a": 13, "normal to the ab plane": "over 50"}, "hole_density_of_states_mass_mₑ": 5.8, "effective_density_of_valence_states_at_300_K_per_cm3": 3.5e+20, "valence_top_at": "zone-boundary point k = (0.5, −0.5, 0)", "distance_to_the_next_valence_band_eV": 0.1}, "structure": {"cell": {"a": 5.417, "b": 5.445, "c": 16.851, "alpha": 99.24, "beta": 89.93, "gamma": 90.15}, "sites": [["La", "1a", 0.0083, 0.0007, -0.0017], ["Bi", "1a", 0.0077, 0.8349, 0.7378], ["Bi", "1a", 0.025, 0.094, 0.2939], ["Bi", "1a", 0.4793, 0.5922, 0.2934], ["Bi", "1a", 0.5151, 0.4796, 0.0092], ["Bi", "1a", 0.4967, 0.3342, 0.7378], ["Bi", "1a", 0.5237, 0.1736, 0.4474], ["Bi", "1a", 0.9812, 0.6749, 0.447], ["Ti", "1a", 0.0063, 0.587, 0.1283], ["Ti", "1a", -0.0011, 0.3226, 0.6149], ["Ti", "1a", 0.501, 0.9481, 0.8731], ["Ti", "1a", 0.5021, 0.822, 0.6148], ["Ti", "1a", 0.503, 0.0757, 0.1291], ["Ti", "1a", 0.996, 0.4497, 0.8741], ["O", "1a", 0.0608, 0.4408, 0.7574], ["O", "1a", 0.0596, 0.6429, 0.2334], ["O", "1a", 0.2132, 0.6294, 0.6267], ["O", "1a", 0.2099, 0.2, 0.889], ["O", "1a", 0.2328, 0.3116, 0.0946], ["O", "1a", 0.2757, 0.7113, 0.8923], ["O", "1a", 0.2417, 0.4102, 0.3717], ["O", "1a", 0.2707, 0.8109, 0.0952], ["O", "1a", 0.2614, 0.9097, 0.3716], ["O", "1a", 0.2833, 0.128, 0.6276], ["O", "1a", 0.4359, 0.9337, 0.757], ["O", "1a", 0.4457, 0.1456, 0.2342], ["O", "1a", 0.5546, 0.7784, 0.5108], ["O", "1a", 0.5571, 0.0591, 0.9888], ["O", "1a", 0.7192, 0.37, 0.1164], ["O", "1a", 0.7323, 0.59, 0.65], ["O", "1a", 0.7064, 0.2611, 0.8577], ["O", "1a", 0.7912, 0.7663, 0.8622], ["O", "1a", 0.7417, 0.4103, 0.3713], ["O", "1a", 0.7624, 0.9103, 0.3715], ["O", "1a", 0.7641, 0.0916, 0.6506], ["O", "1a", 0.78, 0.8678, 0.1191], ["O", "1a", 0.9341, 0.5312, 0.9893], ["O", "1a", 0.9466, 0.2756, 0.5108]], "relaxed_in": "r²SCAN", "starting_structure": "a calculated one from the Materials Project"}, "ground_state": {"method": "r²SCAN", "program": "dft", "energy_above_hull_meV_per_atom": 0, "magnetic_order": "none"}, "notes_on_the_results": {"notes": ["Electrons, whose edge lies at Γ: 0.87 mₑ at 7° from b, 0.95 at 7° from the normal to the bc plane and 3600 normal to the ab plane, with a harmonic mean of 1.37. Their density-of-states mass, with all bands and valleys, is 2.40 mₑ. At the edge's own wavevector, the next band lies 0.01 eV higher. Among the states within 0.1 eV of the edge, that vertical distance falls to zero.", "Holes, whose edge lies at the zone-boundary point k = (0.5, −0.5, 0): 2.55 mₑ at 3° from b, 13.2 at 3° from a and 400 normal to the ab plane, with a harmonic mean of 6.37. Their density-of-states mass, with all bands and valleys, is 5.83 mₑ. At the edge's own wavevector, the next band lies 0.19 eV lower. Among the states within 0.1 eV of the edge, that vertical distance falls to about 0.10 eV.", "With spin–orbit coupling the conduction bottom is at a point near k = (−0.03, 0.01, 0.23), so the electrons' masses may differ from these.", "The remaining notes are on the crystal's structure and ground state.", "The ground state's band edges weren't searched for again with spin–orbit coupling, so its gap with that may be too wide.", "Without spin–orbit coupling, a wide gap in r²SCAN of an oxide of Bi is typically within about 10% of the measured edge of absorption."], "on_the_method": {"known_error": "We have no test on bands as narrow as its holes', whose masses depend strongly on the functional, and whose real carriers often hop as small polarons."}}, "run_times": {"this_property": ["r²SCAN single point with band energies, 5 runs (38 atoms, 24 k-points): from 47 s (bands at 58 k-points) to 3.8 min (bands at 320 k-points) on 16 vCPUs (AMD EPYC), summing to 14 min.", "BoltzTraP2, band interpolation and Boltzmann transport (38 atoms, 9 bands, 566 irreducible k-points): 5 s on 4 vCPUs (AMD EPYC).", "Together these used 3.6 vCPU-hours."]}}